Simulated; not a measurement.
{"formula": "ErSCl", "space_group": "Pmmn", "property": "lattice thermal conductivity", "of": {"temperature_K": 300}, "method": {"name": "the phonons' Boltzmann equation with three-phonon, four-phonon and isotope scattering, and wave-like tunnelling between branches, on forces from r²SCAN+rVV10", "program": "Our DFT code, phono3py 4.13 and FourPhonon 1.3, with our own scripts for the force constants", "known_error": "In our test of r²SCAN+rVV10 near 300 K on 14 crystals of layers or chains, and none of molecules, it was typically a factor of 1.4 from the measured value, and mostly too high."}, "notes": ["The crystal is taken as perfectly ordered, and any mixing of its elements on one kind of site, as in a solid solution, would usually lower the conductivity, and greatly if their masses differ widely.", "The conductivity is a mean over directions, for the perfect lattice as it is at 0 K, whether or not that survives to this temperature.", "The force constants were fitted to the forces in 156 randomly displaced supercells, with Born charges found by perturbation theory in our DFT code with r²SCAN.", "Across weak bonds the value is the least sure: in three layered crystals, other random supercells moved it by 11 to 24%, and the ratio of the best direction to the worst by up to 37%.", "The strongest bonds set the cubic forces' share, which says little of a loosely held atom.", "The carriers' medians are weighted by the heat that each mode carries, and that of the free path needn't be the product of the other two. These medians follow whichever modes still carry the heat, so more scattering can raise them.", "The carriers' speed along a direction is only its part that way, and the figures that name no direction are of the mean.", "Branches are counted from the lowest at each wavevector.", "The phonons' mesh has 1,989 wavevectors, and a listed mode's share of the heat is that of all its equivalent wavevectors together. The modes nearest Γ also stand for the longer waves that the mesh misses, so their shares, and those of the lowest frequencies, depend on the mesh. The four-phonon rates are sampled at random, so the lifetime and share of a mode that is scattered mostly that way can be far off.", "Tunnelling between branches is in the conductivity, and is left out of the shares of the heat and of the medians.", "The grains' walls are taken to scatter every phonon. The values by axis within one grain have the bulk crystal's tunnelling.", "The 4f levels of Er, which scatter phonons and hold heat in a real crystal, are left out.", "Wavevectors q are in the reciprocal axes of the conventional cell.", "Our tests of these vibrations against measurement had no crystal with a partly filled 4f shell in the core.", "The remaining notes are on the crystal's structure and ground state.", "Er is calculated as trivalent, with its 4f electrons held in the core, so their moment and levels are left out. Its PAW file is pslibrary's, regenerated with an added f projector that was set by agreement with VASP.", "The gap in r²SCAN+rVV10 is usually too narrow, but the 4f levels that are left out, above all Pr's and Tb's, can really lie inside a wide gap, and make the real one narrower still."], "values": {"conductivity_W_per_m_K": 5.6, "conductivity_by_axis_W_per_m_K": {"a": 8.6, "b": 7.2, "c": 0.91}, "isotopically_pure_conductivity_W_per_m_K": 5.7, "conductivity_in_100_nm_grains_W_per_m_K": 3.6, "conductivity_by_axis_within_one_100_nm_grain_W_per_m_K": {"a": 5.3, "b": 5.0, "c": 0.58}, "frequency_below_which_heat_is_carried_in_100_nm_grains_cm-1": {"50%": 60, "90%": 207}, "percent_of_heat_by_the_lowest_three_branches_in_100_nm_grains": 61, "lattice_thermal_diffusivity_mm2_per_s": 3.7, "isochoric_heat_capacity_MJ_per_m3_K": 1.5, "heat_carriers": {"median_free_path_nm": 37, "median_speed_km_per_s": 2.1, "median_lifetime_ps": 17, "percent_of_heat_capacity_that_carries_half_the_heat": 2.2}, "heat_carriers_along_the_best_direction": {"median_speed_km_per_s": 1.8, "median_lifetime_ps": 20, "percent_of_heat_capacity_that_carries_half_the_heat": 1.1}, "heat_carriers_along_the_worst_direction": {"median_speed_km_per_s": 0.99, "median_lifetime_ps": 34, "percent_of_heat_capacity_that_carries_half_the_heat": 0.22}, "frequency_below_which_heat_is_carried_cm-1": {"50%": 47, "90%": 123}, "percent_of_heat_by_frequency_cm-1": {"0 to 25": 22, "25 to 50": 34, "50 to 75": 19, "75 to 100": 9, "100 to 125": 7, "125 to 150": 2, "150 to 175": 0, "175 to 200": 0, "200 to 225": 1, "225 to 250": 2, "over 250": 4}, "percent_of_heat_by_branch": {"1": 14, "2": 28, "3": 31, "4": 4, "5": 3, "6": 3, "7 to 18": 18}, "modes_that_carry_the_most_heat": [{"branch": 3, "at": "q = (1/17, 0, 0)", "equivalent_wavevectors": 2, "frequency_cm-1": 22, "speed_km_per_s": 4.3, "lifetime_ps": 200, "percent_of_heat": 3.6}, {"branch": 2, "at": "q = (0, 1/13, 0)", "equivalent_wavevectors": 2, "frequency_cm-1": 11, "speed_km_per_s": 2.2, "lifetime_ps": 450, "percent_of_heat": 2.0}, {"branch": 2, "at": "q = (1/17, 0, 0)", "equivalent_wavevectors": 2, "frequency_cm-1": 12, "speed_km_per_s": 2.3, "lifetime_ps": 380, "percent_of_heat": 1.9}, {"branch": 3, "at": "q = (1/17, 1/13, 1/9)", "equivalent_wavevectors": 8, "frequency_cm-1": 31, "speed_km_per_s": 4.0, "lifetime_ps": 37, "percent_of_heat": 1.7}, {"branch": 3, "at": "q = (0, 1/13, 1/9)", "equivalent_wavevectors": 4, "frequency_cm-1": 26, "speed_km_per_s": 4.6, "lifetime_ps": 49, "percent_of_heat": 1.7}, {"branch": 3, "at": "q = (1/17, 1/13, 0)", "equivalent_wavevectors": 4, "frequency_cm-1": 30, "speed_km_per_s": 4.3, "lifetime_ps": 56, "percent_of_heat": 1.6}, {"branch": 3, "at": "q = (0, 1/13, 0)", "equivalent_wavevectors": 2, "frequency_cm-1": 25, "speed_km_per_s": 4.8, "lifetime_ps": 75, "percent_of_heat": 1.6}, {"branch": 2, "at": "q = (1/17, 1/13, 0)", "equivalent_wavevectors": 4, "frequency_cm-1": 21, "speed_km_per_s": 2.9, "lifetime_ps": 120, "percent_of_heat": 1.5}], "heat_capacity_weighted_anharmonic_linewidth_percent_of_frequency": 1.5, "cubic_forces_at_classical_thermal_displacements_percent_of_harmonic": 19, "four_phonon_percent_of_heat_carrying_phonons_scattering": 17, "tunnelling_percent_of_conductivity": 2}, "structure": {"origin_choice": 2, "cell": {"a": 3.926, "b": 5.295, "c": 7.424}, "sites": [["Er", "2a", 0.25, 0.25, 0.153], ["S", "2b", 0.25, 0.75, 0.099], ["Cl", "2b", 0.25, 0.75, 0.6121]], "relaxed_in": "r²SCAN+rVV10", "starting_structure": "a calculated one from the Materials Project"}, "ground_state": {"method": "r²SCAN+rVV10", "program": "our DFT code", "energy_above_hull_meV_per_atom": 0, "magnetic_order_without_4f_moments": "none"}, "notes_on_the_results": {"notes": ["The conductivity would be 32% higher without four-phonon scattering, and 3% lower in the relaxation-time approximation.", "Our own correction for the longest sound waves, which phono3py's mesh samples poorly, gives 9% of the conductivity.", "By the fitted force constants, the lowest optical mode at Γ is 67 cm⁻¹, moving the atoms mostly along a, with 85% of its kinetic energy on Er and 11% on Cl; and the lowest mode of the waves that double the cell, at q = (0, 0, 1/2), is 20 cm⁻¹, moving the atoms mostly along b, with 82% of its kinetic energy on Er and 15% on S. Under 40 cm⁻¹ the fit can be off by tens of cm⁻¹, and can hide a weak instability.", "A separate calculation of its harmonic spectrum, by frozen waves, found no imaginary mode at its own wavevectors."]}, "run_times": {"this_property": ["Drawing of randomly displaced supercells: 1 s on 4 vCPUs (AMD EPYC).", "Our DFT code, r²SCAN+rVV10 single point, 110 runs: from 7 s (18 atoms, 2×2×2 k-mesh) to 20 s (30 atoms, 6 k-points) on 4 vCPUs (AMD EPYC), summing to 24 min.", "Our DFT code, r²SCAN+rVV10 single point, 50 runs (30 atoms): from 7 s (2×2×2 k-mesh) to 12 s (8 k-points) on 16 vCPUs (AMD EPYC), summing to 7.8 min.", "Our DFT code, r²SCAN DFPT permittivity and Born charges with their ground state (6 atoms, 72 k-points, 192-point k-mesh for the field's response in a reduced basis, 576-point k-mesh for the sum of the electric susceptibility): 88 s on 4 vCPUs (AMD EPYC).", "phono3py and FourPhonon, phonon Boltzmann transport with three-phonon scattering and randomly sampled four-phonon processes, after a fit of force constants to given forces (6 atoms, 1,989 three-phonon q-points): 3.2 min on 16 vCPUs (Intel Xeon).", "Together these used 4.6 vCPU-hours."]}}